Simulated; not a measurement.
{"formula": "Hf2RuPdBi2", "space_group": "I-42d", "property": "point defect", "of": {"defect": "C on Bi's site"}, "method": {"name": "r²SCAN supercell at one k-point, searched from several starting structures in PBEsol, corrected for its size, and set against HSE06's band edges", "program": "VASP 6.6.1, with our DFT code for the band edges and the permittivity, and pydefect 0.10.1 for the correction", "known_error": "Twenty-four acceptors' levels were 0.26 eV from measured ones on average, and mostly too deep; formation energies were 0.5 eV off for Schottky and Frenkel pairs, nearly all in halides, and a like calculation of neutral oxygen vacancies was 0.8 eV off."}, "notes": ["Charges from +3 to −1 were calculated, in a supercell of 60 atoms whose images lie 12.0 Å apart. There, at one mean-value k-point, away from Γ, VASP relaxed 14 defect structures with PBEsol, and then, with r²SCAN, the best at each charge that the defect held. A relaxation stops, often at its first step in the second functional, once it is predicted to gain under 4 meV more in the first or 8 meV in the second, and that gain is counted. One that runs out of steps may have up to 50 meV left. The size correction (after Kumagai and Oba) uses a static permittivity of 25 to 26 by axis, from our DFT code's perturbation theory with r²SCAN. That functional gives this crystal a direct gap of only 0.34 eV, so the permittivity is a rough one, from a coarse k-mesh that avoids the points of high symmetry.", "The remaining notes are on the crystal's structure and ground state.", "Without spin–orbit coupling, the gap in r²SCAN of a compound of Pb, Bi or Po can be far wider than the real one, as it is in PbTe and Bi₂Te₃."], "caution": "Some of these results are doubtful; see the notes after them.", "values": {"host_band_gap_eV": 0.55, "stable_charges": [2, 1, 0], "further_charges_may_be_stable": true, "transition_levels": [{"charges": "+2/+1", "above_valence_band_eV": 0.17, "below_conduction_band_eV": 0.38}, {"charges": "+1/0", "above_valence_band_eV": 0.45, "below_conduction_band_eV": 0.1}], "formation_energy_with_fermi_level_at_valence_band_top_eV": {"+3": 6.24, "+2": 6.19, "+1": 6.36, "0": 6.81}, "formation_energy_with_fermi_level_in_mid_gap_eV": 6.64, "growth_for_these_energies": {"favours_the_defect": "most", "chemical_potentials_from_elements_at_0_K_eV": {"C": -2.06, "Bi": 0.0}, "in_equilibrium_with": ["the phases into which the crystal would decompose, in its place", "elemental Bi", "solid Hf₈Bi₉ (structure by analogy)", "solid Hf₂CBi₂ from Alexandria"]}, "unpaired_electrons": {"+2": 1, "+1": null, "0": 1}}, "structure": {"cell": {"a": 6.424, "c": 12.797}, "sites": [["Hf", "8d", 0.2403, 0.25, 0.125], ["Ru", "4a", 0, 0, 0], ["Pd", "4b", 0, 0, 0.5], ["Bi", "8d", 0.7517, 0.25, 0.125]], "relaxed_in": "r²SCAN", "starting_structure": "a calculated one from the Open Quantum Materials Database"}, "ground_state": {"method": "r²SCAN", "program": "our DFT code", "energy_above_hull_meV_per_atom": 31, "magnetic_order": "none"}, "notes_on_the_results": {"notes": ["Aligned by the mean electrostatic potential, HSE06's valence-band top lies 0.13 eV below r²SCAN's, and its conduction-band bottom 0.09 eV above r²SCAN's, whose gap is 0.33 eV with the supercell's settings. These values leave out spin–orbit coupling, which widens the ground state's gap by 0.03 eV. Unless it is said below, a deep level stays put while those edges move, so its depth changes by that edge's shift.", "At a charge of 0 the electron has a wide orbital made of the band's own states, so that electron's energy is counted from the conduction-band bottom, and moves with it from r²SCAN to HSE06.", "At a charge of 0, with one unpaired electron, it has 2 Ru at 1.95 Å and 5 Hf at 2.33 to 3.24 Å, where Bi had 2 Ru at 2.77 Å, 2 Pd at 2.78 Å and 6 Hf at 3.14 to 3.29 Å (of which 1 Hf is now 4.19 Å away and 2 Pd are now 3.49 Å away), and lies 1.0 Å off the site. At a charge of +1, it has 2 Ru at 1.93 Å and 5 Hf at 2.32 to 3.28 Å, where Bi had 2 Ru at 2.77 Å, 2 Pd at 2.78 Å and 6 Hf at 3.14 to 3.29 Å (of which 1 Hf is now 4.30 Å away and 2 Pd are now 3.49 Å away), and lies 1.0 Å off the site. At a charge of +2, with one unpaired electron and 49% of the atoms' spin on four Hf and one Pd, it has 2 Ru at 1.93 Å and 5 Hf at 2.33 to 3.32 Å, where Bi had 2 Ru at 2.77 Å, 2 Pd at 2.78 Å and 6 Hf at 3.14 to 3.29 Å (of which 1 Hf is now 4.28 Å away and 2 Pd are now 3.45 to 3.48 Å away), and lies 0.9 Å off the site.", "These energies put the crystal 31 meV per atom above its competing phases of other formulas, so it is taken as level with them, which narrows the chemical potentials' range or fixes them.", "The spin isn't settled, since with two unpaired electrons the charge of +1 lies only about 0.02 eV higher than with none. This method has missed carriers that trap themselves on low-spin Co in its oxides, so it may miss one on Pd and Ru here, and a level near a band edge may in truth be deeper. That near the valence-band top, and at so high a charge, (+2/+1) may not lie in the gap at all, given the error of the correction for the cell's size.", "With the Fermi level at the valence-band top, the formation energy is 7.41 eV at a charge of −1. By these runs that charge is never stable, and in a larger cell the defect may not keep it.", "By a count of its electrons this C is a single acceptor, with a closed shell at a charge of −1. That misses being stable by no more than this method can err, so it may well be stable. Each charge's spin was chosen at a k-point that splits degenerate levels, and in PBEsol unless another came close there, so a higher one may be the true one. Only the nearest neighbours are listed, so longer bonds may be left out."]}, "run_times": {"this_property": ["Our DFT code, r²SCAN single point (12 atoms, 32 k-points): 10 s on 4 vCPUs (AMD EPYC).", "Our DFT code, HSE06 single point with band energies (12 atoms, 75 k-points, bands at 2 k-points): 2.3 min on 16 vCPUs (AMD EPYC).", "Our DFT code, r²SCAN single point with band energies (12 atoms, 75 k-points, bands at 4 k-points): 17 s on 4 vCPUs (AMD EPYC).", "Our DFT code, r²SCAN DFPT permittivity and Born charges with their ground state (12 atoms, 32 k-points): 19 min on 4 vCPUs (AMD EPYC).", "Our DFT code, r²SCAN DFPT Γ-point phonons with their ground state (12 atoms, 32 k-points): 15 min on 16 vCPUs (AMD EPYC).", "pydefect, finite-size charge corrections, 17 runs: 2 to 3 s each on 4 vCPUs (AMD EPYC), summing to 40 s.", "Its runs, timed or not, include those on the perfect crystal, and any on an element, but not those behind its hull of competing phases."]}}